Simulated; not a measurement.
{"formula": "Ba4ScPu3O12", "space_group": "C2/m", "property": "Bader charges", "method": {"name": "r²SCAN+U (U = 1 eV on Pu), with Bader's analysis of the density", "program": "our DFT code", "known_error": "In our tests on over 100 crystals, our DFT code's and VASP's mean charges of an element differed by 0.01 e in the median, and by about 0.3 e at most, in perchlorates, where our DFT code's match a calculation with all the electrons."}, "notes": ["Sites are numbered by element in the order of the structure's list, and are given only where an element's atoms differ by 0.05 e or more.", "A Bader charge is not an oxidation state: in a salt it's usually smaller, and in an alloy it also counts how the atoms share the space.", "Our own script averages the atoms' charges, and gives any maximum of the density on a bond between two like atoms of a non-metal or metalloid to those atoms.", "The values leave out spin–orbit coupling.", "The remaining notes are on the crystal's structure and ground state.", "With spin–orbit coupling a gap in r²SCAN+U is usually too narrow, so it needn't be nearer the real one than the gap without.", "r²SCAN+U can choose the wrong magnetic order, or give one to a crystal that really has none.", "With a U, an order of the f orbitals can distort a crystal far more than it really does."], "caution": "The crystal's structure or ground state is in some doubt; see the notes after the results.", "structure": {"cell": {"a": 8.607, "b": 12.281, "c": 7.475, "beta": 125.04}, "sites": [["Ba", "2a", 0, 0, 0], ["Ba", "2b", 0, 0.5, 0], ["Ba", "4f", 0.25, 0.25, 0.5], ["Sc", "2c", 0, 0, 0.5], ["Pu", "2d", 0, 0.5, 0.5], ["Pu", "4e", 0.25, 0.25, 0], ["O", "4g", 0, 0.2796, 0], ["O", "4i", 0.2772, 0, 0.5473], ["O", "8j", 0.0978, 0.1236, 0.7448], ["O", "8j", 0.1505, 0.3773, 0.7428]], "relaxed_in": "r²SCAN+U (U = 1 eV on Pu)", "starting_structure": "a calculated one from the Alexandria database"}, "values": {"mean_charges_e": {"Ba": 1.58, "Sc": 2.11, "Pu": 2.44, "O": -1.31}, "charges_of_unlike_sites_e": {"Pu1": 2.55, "Pu2": 2.39, "O1": -1.31, "O2": -1.3, "O3": -1.36, "O4": -1.28}, "mean_basin_volumes_Å3": {"Ba": 23.8, "Sc": 8.7, "Pu": 15.0, "O": 14.6}}, "ground_state": {"method": "r²SCAN+U", "program": "our DFT code", "energy_above_hull_meV_per_atom": 31, "magnetic_order": "antiferromagnetic"}, "notes_on_the_results": {"notes": ["The remaining notes are on the crystal's structure and ground state.", "The crystal's relaxation began in space group Im-3m with 20 atoms in the primitive cell, and didn't keep that symmetry.", "The ground state's moments on plutonium are the spins alone, without the orbital moments that spin–orbit coupling brings. The real moments on plutonium, and their order, may be quite different, or they may vanish.", "The ground state's band edges weren't searched for again with spin–orbit coupling, so its gap with that may be too wide."]}, "run_times": {"this_property": ["Our DFT code, r²SCAN+U single point with Bader charges (40 atoms, 54 k-points, spin-polarised): 4.5 min on 16 vCPUs (Intel Xeon)."]}}